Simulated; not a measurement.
{"formula": "Pd8Al", "space_group": "I4/mmm", "property": "optical response and colour of a metal", "method": {"name": "r²SCAN", "program": "dft", "known_error": "In our tests on 21 metals, its reflectance near 633 nm missed the measured one by 4 percentage points in the median, but by 19 to 28 in copper, TiN and AuAl₂, and in an earlier test by 38 in VN."}, "notes": ["The spectrum is that of independent particles, without local fields or spin–orbit coupling. The free electrons' damping isn't calculated, but taken as 0.1 eV. The transitions between bands are smeared by 0.1 eV, and their lifetimes, which would smooth peaks and dips, are left out.", "A reflectance is a flat surface's at normal incidence, and the colour is that of its mirror reflection in daylight. They and ε are means over polarisations. The film is free-standing and has that mean ε, and the sunlight is AM1.5G. The sphere is far smaller than the wavelength, and a value for a range is a mean over photon energy.", "The lowest plasmon is taken as the first energy at which ε₁ rises through zero with an ε₂ under 2, or under 5 if that zero is sharp."], "structure": {"cell": {"a": 8.271, "c": 3.871}, "sites": [["Pd", "8h", 0.3367, 0.3367, 0], ["Pd", "8i", 0.3298, 0, 0], ["Al", "2a", 0, 0, 0]], "relaxed_in": "r²SCAN", "starting_structure": "a calculated one from the Alexandria database"}, "values": {"unscreened_plasma_energy_of_free_electrons_eV": 5.87, "least_unscreened_plasma_energy_over_polarisations_eV": 5.68, "polarisation_of_plasmon_and_onset": "none, as they are those of the mean ε", "lowest_plasmon_eV": null, "interband_onset_eV": null, "reflectance_percent": {"450 nm": 62, "550 nm": 67, "633 nm": 70, "650 nm": 71}, "permittivity_at_633_nm": {"ε1": -14, "ε2": 18}, "interband_ε2": {"0.5 eV": 71, "0.75 eV": 53, "1 eV": 43, "1.25 eV": 32, "1.5 eV": 25, "2 eV": 17, "3 eV": 9.6, "5 eV": 5.3}, "plasmonic_quality_−ε1/ε2_at_633_nm": 0.79, "colour_CIELAB": {"L*": 85, "a*": 1, "b*": 4, "C*": 4}, "sunlight_absorbed_by_an_opaque_piece_percent": 28, "daylight_through_a_10_nm_film_percent": 25, "width_of_hyperbolic_range_eV": 0.0, "absorption_of_a_small_sphere_in_water_um2_per_um3": {"400 to 700 nm": 18, "700 to 1350 nm": 3.4}, "mean_interband_ε2_from_800_to_2500_nm": 43}, "ground_state": {"method": "r²SCAN", "program": "dft", "energy_above_hull_meV_per_atom": 7, "magnetic_order": "none"}, "notes_on_the_results": {"notes": ["The free electrons' plasma energy is 5.87 eV (5.7 across c and 6.2 along c). The mean ε₁ first rises through zero at 7.45 eV, but with an ε₂ of 2.3 that is too damped to count as a plasmon. With such a loss a zero counts only if its width is under a fifth of its energy, and this one's width is 3.34 eV. The mean ε has no plasmon up to 24 eV.", "The mean ε₂ of the transitions between bands is already over 1 at 0.3 eV, the lowest energy that is looked at, so no onset is given.", "At 633 nm, depending on the polarisation, it reflects 69% across c and 73% along c, a contrast of 5 points by the unrounded values.", "The absorption of a small sphere of it in water has no strong, clear peak between 0.5 and 5 eV, but rises to 94 μm² per μm³ by 5 eV. The sphere's plasmon needs ε₁ near −3.5 and a small ε₂.", "From 7.38 eV to 7.56 eV, ε₁ is negative for one polarisation and positive for another. But to count as hyperbolic it has to be larger in size than ε₂ in both, and no such range is 0.05 eV wide. Within that stretch it comes nearest at 7.48 eV, where ε is 0.14 + 2.3i across c and −0.15 + 2.2i along c."]}, "run_times": {"this_property": ["r²SCAN single point with independent-particle optics (9 atoms, 648 k-points, 81 empty bands): 35 min on 4 vCPUs (AMD EPYC)."]}}